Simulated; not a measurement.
{"formula": "TaFe4Sn", "space_group": "F-43m", "property": "magnetic ground state among collinear orders", "method": {"name": "r²SCAN", "program": "dft", "known_error": "On metals of V to Ni other than oxides and halides in our tests, it told rightly whether a magnet has a net moment or is an antiferromagnet in 82 of 96, made strong magnets' net moments 14% too large on average, and gave moments to 13 of 22 that have no magnetic order. Its competing phases and elements may have used any of our builds. Put on one zero, their energies agreed within 0.13 meV per atom in nine of ten, but about one magnetic run in fifty ended in another state."}, "notes": ["The moments are spins alone, and a site's is that within a sphere whose radius is about 0.4 of its atom's shortest bond.", "The values with spin–orbit coupling rest on a further run, with no atom moved and the spins started along c. All the others leave it out.", "The polarisation is averaged over about 0.1 eV.", "Moments that are too large can reverse the polarisation's sign, as they do in iron.", "r²SCAN puts the magnetic metals Cr, Fe and Co too low in energy beside many of their compounds, so one that has been made can seem unstable, most of all where that element is among its competing phases. r²SCAN puts grey tin, the reference for Sn, about 0.1 eV per atom too far below white tin, the metal (against the real difference in Mehl et al., arXiv:2010.07168). So a metal's formation energy can be about 0.1 eV too high for each Sn atom, as our fit to measured intermetallics also finds, with a wide scatter. That changes its energy above the hull only where elemental Sn is a competing phase.", "In our tests r²SCAN made most magnetic metals' net moments too large, a few by over half. A weak moment can be several times too large, and even a large one may not be real.", "The magnetic orders were compared without spin–orbit coupling, which is strong on Ta, and can change which is lowest."], "caution": "Some of these results are doubtful; see the notes after them.", "values": {"magnetic_order": "ferrimagnetic", "kind_of_order_is_decided_in_this_method": true, "net_moment_μB_per_formula_unit": 8.96, "magnetisation_T": 1.25, "site_moments_μB": {"Ta": -0.8, "Fe": 2.62}, "spin_polarisation_at_fermi_level_percent": 1, "with_spin_orbit": {"sizes_of_spin_moments_μB": {"Ta": 0.8, "Fe": 2.61}, "net_spin_moment_μB_per_formula_unit": 8.92}, "without_it_on_the_same_k_points": {"sizes_of_spin_moments_μB": {"Ta": 0.81, "Fe": 2.62}, "net_spin_moment_μB_per_formula_unit": 8.91}, "list_of_orders": [{"order": "parallel spins on Fe with Ta opposed", "energy_meV_per_magnetic_atom": 0}, {"order": "spins opposed in 1/4 of the Fe–Fe pairs at 2.46 Å and half at 4.25 Å", "energy_meV_per_magnetic_atom": 138}, {"order": "spins opposed in 1/3 of the Fe–Fe pairs at 2.46 Å and 2/3 at 4.25 Å", "energy_meV_per_magnetic_atom": 204}, {"order": "spins opposed in 2/3 of the Fe–Fe pairs at 2.46 Å and 1/3 at 4.25 Å", "energy_meV_per_magnetic_atom": 371}]}, "structure": {"cell": {"a": 6.946}, "sites": [["Ta", "4a", 0, 0, 0], ["Fe", "16e", 0.6253, 0.6253, 0.6253], ["Sn", "4c", 0.25, 0.25, 0.25]], "relaxed_in": "r²SCAN", "starting_structure": "a calculated one from the Alexandria database"}, "ground_state": {"method": "r²SCAN", "program": "dft", "energy_above_hull_meV_per_atom": 21}, "notes_on_the_results": {"notes": ["By their coarse meshes of k-points, the list's energies can be several meV off.", "This is the lowest state found from nine collinear starts. The list's distances and energies, per Fe, are from rougher runs with fewer k-points, on the structure relaxed from parallel spins. With the two compared states relaxed and with the full k-points, the best other state whose large spins aren't parallel lies 125 meV per Fe higher. The list leaves out further states, from +146 up."]}}